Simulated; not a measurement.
{"material": "Co on CdTe(001)", "family": "semiconductors under one contact", "design": {"semiconductor": "CdTe", "face": "(001)", "contact": "Co"}, "name": "Co on CdTe(001)", "semiconductor": "CdTe", "semiconductor_face": "(001)", "contact": "Co", "contact_structure": "hcp", "contact_space_group": "P6_3/mmc", "spin": "collinear, started from parallel moments", "terminating_element": null, "segregated_element": null, "method": "Periodic cells of alternating semiconductor and contact, each with two interfaces and its own orientation of the contact, which takes the strain. The learned potential PET-MAD chose each cell's endings and arrangement. Our DFT code then relaxed all but the semiconductor's middle in r²SCAN (PAW, 480 eV). A barrier joins r²SCAN's Fermi level to the bulk's HSE06 band edges through the electrostatic potential in that middle, with spin–orbit coupling in the valence edge. It and the interface energy are means of the cell's two interfaces. The interface energy is against the bulk semiconductor and the strained contact, whose strain energy is r²SCAN's, at the chemical potentials given, which are in the middle of any range that is left free, and against the pure element for any added atoms. What any stress in that crystal adds to their difference is taken out. The comparison with measurements doesn't test that strain energy. The interface energy with no reservoir has each cell at the potentials that favour it least, of those that the two crystals allow. A relaxation has settled once its forces are under 0.12 eV/Å and the next step promises under 0.03 eV, or once they are under 0.35 eV/Å and two steps have gained under 0.03 eV.", "check_against_measurements": {"summary": "The calculated electron barriers were compared with 84 published values, for cleanly laid metals and a few silicides on 16 semiconductors, and their difference between two semiconductors under one contact was 0.42 eV off (root mean square), or 0.38 eV without two partly finished cases. Diamond, SiC, GaN and ZnO were then set aside, as their barriers had been 0.6 to 1.2 eV off in separate checks of changing the contact, and on the other eleven it was 0.30 eV off, against 0.58 eV for predicting none, with barriers that were 0.16 eV too low on average, and nearly 0.4 eV on ZnS, ZnTe and CdTe. The difference between two contacts on one III–V crystal was worse than predicting none, and so was that between two nitrides or other such compounds on Si or Ge. On Ge, counting a later comparison, six of the seven contacts that were calculated under 0.35 eV measure 0.49 to 0.60. The ordered alloys, InAs, GaSb, AlSb, AlP, BP, BAs, BeTe, CdSe, the polar faces of CdS, compound contacts on any of these but Si and Ge, hole barriers, interface energies and the effect of changing the face are unchecked.", "properties": {"electron barrier": {"bar": "missed, with an error in a change of 0.42 eV, against a bar of 0.40 and 1.50 for predicting no change, once two partly finished cases are counted", "least_change_taken_as_resolved": "0.45 eV"}}, "failed": {"a barrier's change between two contacts on one III–V crystal": "an error in a change of 0.22 eV, against a bar of 0.40 and 0.17 for predicting no change", "a barrier's change between two nitrides or other such compounds on Si or Ge": "an error in a change of 0.36 eV, against a bar of 0.40 and 0.26 for predicting no change"}}, "notes": ["every interface is clean and at 0 K; the search lets the outer 3 to 4 Å of each crystal mix, which for a reactive metal can take up most or all of the contact, as that may be only 11 Å thick", "the search is short and can miss the lowest arrangement, and the barriers have no image lowering or band bending", "the k-mesh is shifted to leave out the zone's centre, so states at a band's very edge aren't sampled; a negative barrier means that the Fermi level lies in the band, and its size is rough", "VASP supplied the band edges' small steps from the k-mesh to the true extrema, and the spin–orbit shift"], "caution": "Some of these results are doubtful; see the notes after them.", "electron_barrier_eV": 0.91, "hole_barrier_eV": 0.33, "hse06_band_gap_eV": 1.24, "interface_energy_J_per_m2": 1.47, "interface_energy_with_no_reservoir_J_per_m2": 1.71, "values_are": "means over the cells", "cells_without_a_result": 0, "barrier_standard_error_eV": 0.19, "barrier_standard_error_is": "from the difference between a cell's two interfaces", "chemical_potentials_against_the_elements_eV": {"Cd": -0.57, "Te": -0.57, "Co": 0.0}, "cells": [{"contact_face": "(0001)", "contact_strains_percent": [0.9, -5.1], "area_angstrom2": 86.1, "formula": "Cd28Co117Te33", "electron_barrier_eV": 0.91, "hole_barrier_eV": 0.33, "interface_energy_J_per_m2": 1.5, "k_mesh": [4, 2, 1], "largest_force_eV_per_angstrom": 0.08, "relaxation_settled": true, "thickest_mixed_layer_angstrom": 0.0, "contact_atoms": 117, "contact_atoms_over_3.6_angstrom_from_the_semiconductors": 81, "structure_from_the_learned_potential": {"lattice_angstrom": [[4.639, 4.639, 0.0], [-9.278, 9.278, 0.0], [3.201, -2.082, 37.411]], "species": ["Co", "Co", "Co", "Co", "Co", "Co", "Co", "Co", "Co", "Co", "Co", "Co", "Co", "Co", "Co", "Co", "Co", "Co", "Co", "Co", "Co", "Co", "Co", "Co", "Co", "Co", "Co", "Co", "Co", "Co", "Co", "Co", "Co", "Te", "Te", "Te", "Te", "Te", "Cd", "Cd", "Cd", "Cd", "Te", "Te", "Te", "Te", "Cd", "Cd", "Cd", "Cd", "Te", "Te", "Te", "Te", "Cd", "Cd", "Cd", "Cd", "Te", "Te", "Te", "Te", "Cd", "Cd", "Cd", "Cd", "Te", "Te", "Te", "Te", "Cd", "Cd", "Cd", "Cd", "Te", "Te", "Te", "Te", "Cd", "Cd", "Cd", "Cd", "Te", "Te", "Te", "Te", "Cd", "Cd", "Cd", "Cd", "Te", "Te", "Te", "Te", "Co", "Co", "Co", "Co", "Co", "Co", "Co", "Co", "Co", "Co", "Co", "Co", "Co", "Co", "Co", "Co", "Co", "Co", "Co", "Co", "Co", "Co", "Co", "Co", "Co", "Co", "Co", "Co", "Co", "Co", "Co", "Co", "Co", "Co", "Co", "Co", "Co", "Co", "Co", "Co", "Co", "Co", "Co", "Co", "Co", "Co", "Co", "Co", "Co", "Co", "Co", "Co", "Co", "Co", "Co", "Co", "Co", "Co", "Co", "Co", "Co", "Co", "Co", "Co", "Co", "Co", "Co", "Co", "Co", "Co", "Co", "Co", "Co", "Co", "Co", "Co", "Co", "Co", "Co", "Co", "Co", "Co", "Co", "Co"], "cartesian_positions_angstrom": [[-0.284, 8.579, -15.039], [-1.659, 10.477, -15.024], [-2.472, 4.187, -15.014], [-2.769, 8.272, -15.016], [-5.207, 7.992, -15.01], [-3.842, 6.117, -15.003], [1.315, 2.526, -15.001], [2.419, 4.713, -14.996], [-3.053, 12.348, -14.999], [1.069, 6.631, -14.997], [-6.598, 9.894, -14.996], [-1.392, 6.364, -14.991], [-4.154, 10.164, -14.992], [-5.495, 12.069, -14.985], [-1.128, 2.258, -14.986], [-0.032, 4.47, -14.986], [0.225, 0.36, -14.98], [-0.224, 7.184, -13.159], [0.03, 3.049, -13.137], [-1.559, 9.095, -13.131], [-4.345, 12.852, -13.111], [2.476, 3.294, -13.102], [-3.019, 10.947, -13.104], [-3.798, 4.756, -13.098], [-6.52, 8.407, -13.095], [-2.428, 2.792, -13.083], [-4.036, 8.772, -13.054], [-1.312, 4.98, -13.029], [-2.612, 6.93, -13.032], [-7.907, 10.407, -13.021], [1.116, 5.255, -13.012], [-5.439, 10.674, -13.008], [3.576, 5.512, -13.006], [-5.188, 6.569, -12.086], [-2.579, 4.133, -11.011], [-6.651, 9.683, -11.013], [2.42, 4.522, -10.995], [-2.57, 8.505, -10.985], [-0.239, 6.052, -10.775], [-4.139, 11.43, -10.743], [0.012, 1.893, -10.725], [-4.747, 4.758, -8.893], [-0.062, 6.791, -8.085], [0.033, 2.861, -8.168], [-4.72, 7.344, -8.175], [-4.581, 12.164, -8.154], [-2.381, 11.586, -6.542], [2.359, 2.255, -6.67], [-2.175, 2.257, -6.573], [-2.499, 6.943, -6.499], [-6.959, 9.278, -4.92], [2.32, 4.639, -4.92], [-2.32, 4.639, -4.92], [-2.32, 9.278, -4.92], [0.0, 9.278, -3.28], [-4.639, 9.278, -3.28], [4.639, 4.639, -3.28], [0.0, 4.639, -3.28], [-4.639, 6.959, -1.64], [-4.639, 11.598, -1.64], [0.0, 2.32, -1.64], [0.0, 6.959, -1.64], [-2.32, 2.32, 0.0], [-2.32, 6.959, 0.0], [-2.32, 11.598, 0.0], [2.32, 2.32, 0.0], [-2.32, 4.639, 1.64], [-2.32, 9.278, 1.64], [-6.959, 9.278, 1.64], [2.32, 4.639, 1.64], [4.639, 4.639, 3.28], [0.0, 4.639, 3.28], [0.0, 9.278, 3.28], [-4.639, 9.278, 3.28], [0.0, 2.32, 4.92], [0.0, 6.959, 4.92], [-4.639, 6.959, 4.92], [-4.639, 11.598, 4.92], [-2.276, 11.614, 6.588], [2.332, 2.448, 6.546], [2.375, 7.051, 6.58], [-2.31, 6.822, 6.57], [1.75, 4.739, 8.131], [-7.032, 9.378, 8.095], [-2.63, 9.195, 8.134], [-2.681, 4.606, 8.278], [-5.056, 9.463, 10.077], [-0.751, 4.918, 10.266], [3.138, 4.054, 10.364], [-1.16, 8.58, 10.38], [0.673, 2.002, 10.614], [-3.547, 11.948, 10.617], [-4.425, 6.669, 10.636], [1.63, 7.008, 11.59], [-4.685, 8.328, 12.561], [-0.904, 6.693, 12.588], [1.889, 2.924, 12.589], [-3.612, 10.478, 12.609], [-5.781, 6.085, 12.621], [-4.987, 12.477, 12.617], [-0.57, 2.682, 12.634], [0.508, 4.842, 12.661], [-7.105, 8.081, 12.657], [0.785, 0.7, 12.674], [0.26, 8.8, 12.676], [-6.049, 10.245, 12.67], [-3.264, 6.4, 12.711], [-1.938, 4.519, 12.72], [2.913, 5.161, 12.731], [-2.257, 8.586, 12.746], [-4.761, 9.724, 14.546], [-6.108, 11.656, 14.556], [0.452, 6.212, 14.564], [-5.836, 7.538, 14.562], [1.806, 4.296, 14.571], [-3.665, 11.911, 14.569], [-2.316, 10.004, 14.58], [-0.918, 8.092, 14.583], [4.256, 4.554, 14.582], [-7.195, 9.461, 14.579], [-4.488, 5.625, 14.588], [0.72, 2.101, 14.582], [-0.642, 4.02, 14.592], [-1.986, 5.926, 14.603], [-3.411, 7.809, 14.597], [-3.095, 3.739, 14.61], [2.905, 6.5, 14.614], [-4.682, 8.35, 16.535], [-5.772, 6.165, 16.541], [-2.224, 8.618, 16.545], [-6.035, 10.265, 16.543], [-7.13, 8.074, 16.529], [-3.59, 10.532, 16.535], [1.885, 2.899, 16.528], [0.79, 0.715, 16.539], [-4.943, 12.445, 16.533], [0.528, 4.818, 16.542], [-0.562, 2.631, 16.544], [2.973, 5.082, 16.548], [-0.837, 6.723, 16.549], [-1.931, 4.535, 16.556], [1.609, 6.992, 16.535], [-3.313, 6.432, 16.546], [0.236, 8.898, 16.549], [-5.845, 7.552, 18.494], [-2.299, 10.005, 18.496], [-3.391, 7.822, 18.496], [-7.203, 9.461, 18.493], [-3.655, 11.918, 18.492], [-4.749, 9.734, 18.495], [0.72, 2.098, 18.492], [4.263, 4.552, 18.493], [-6.107, 11.649, 18.492], [-0.644, 4.012, 18.492], [2.902, 6.468, 18.497], [1.808, 4.282, 18.491], [-2.018, 5.92, 18.498], [-3.108, 3.738, 18.497], [0.443, 6.194, 18.498], [-4.48, 5.643, 18.501], [-0.931, 8.101, 18.498], [-4.677, 8.346, 20.455], [-5.772, 6.168, 20.447], [-2.226, 8.615, 20.457], [-6.039, 10.263, 20.443], [-7.133, 8.076, 20.457], [-3.582, 10.531, 20.452], [1.884, 2.9, 20.45], [0.791, 0.714, 20.447], [-4.938, 12.445, 20.453], [0.523, 4.812, 20.448], [-0.562, 2.634, 20.441], [2.976, 5.078, 20.44], [-0.846, 6.716, 20.446], [-1.934, 4.535, 20.459], [1.61, 6.994, 20.444], [-3.314, 6.436, 20.457], [0.234, 8.898, 20.448]]}, "structure_relaxed_in_r2scan": {"lattice_angstrom": [[4.639, 4.639, 0.0], [-9.278, 9.278, 0.0], [3.093, -1.856, 38.256]], "species": ["Co", "Co", "Co", "Co", "Co", "Co", "Co", "Co", "Co", "Co", "Co", "Co", "Co", "Co", "Co", "Co", "Co", "Co", "Co", "Co", "Co", "Co", "Co", "Co", "Co", "Co", "Co", "Co", "Co", "Co", "Co", "Co", "Co", "Te", "Te", "Te", "Te", "Te", "Cd", "Cd", "Cd", "Cd", "Te", "Te", "Te", "Te", "Cd", "Cd", "Cd", "Cd", "Te", "Te", "Te", "Te", "Cd", "Cd", "Cd", "Cd", "Te", "Te", "Te", "Te", "Cd", "Cd", "Cd", "Cd", "Te", "Te", "Te", "Te", "Cd", "Cd", "Cd", "Cd", "Te", "Te", "Te", "Te", "Cd", "Cd", "Cd", "Cd", "Te", "Te", "Te", "Te", "Cd", "Cd", "Cd", "Cd", "Te", "Te", "Te", "Te", "Co", "Co", "Co", "Co", "Co", "Co", "Co", "Co", "Co", "Co", "Co", "Co", "Co", "Co", "Co", "Co", "Co", "Co", "Co", "Co", "Co", "Co", "Co", "Co", "Co", "Co", "Co", "Co", "Co", "Co", "Co", "Co", "Co", "Co", "Co", "Co", "Co", "Co", "Co", "Co", "Co", "Co", "Co", "Co", "Co", "Co", "Co", "Co", "Co", "Co", "Co", "Co", "Co", "Co", "Co", "Co", "Co", "Co", "Co", "Co", "Co", "Co", "Co", "Co", "Co", "Co", "Co", "Co", "Co", "Co", "Co", "Co", "Co", "Co", "Co", "Co", "Co", "Co", "Co", "Co", "Co", "Co", "Co", "Co"], "cartesian_positions_angstrom": [[-0.27, 8.438, -15.256], [-1.646, 10.366, -15.155], [-2.471, 4.028, -15.151], [-2.738, 8.156, -15.218], [-5.219, 7.857, -15.266], [-3.838, 5.997, -15.108], [1.309, 2.346, -15.188], [2.401, 4.534, -15.129], [-3.077, 12.189, -15.221], [1.081, 6.475, -15.181], [-6.623, 9.715, -15.158], [-1.398, 6.232, -15.158], [-4.144, 10.032, -15.132], [-5.543, 11.892, -15.194], [-1.141, 2.089, -15.167], [-0.036, 4.306, -15.187], [0.192, 0.166, -15.18], [-0.167, 7.02, -13.293], [0.039, 2.863, -13.275], [-1.534, 8.878, -13.266], [-4.355, 12.576, -13.277], [2.475, 3.08, -13.183], [-3.03, 10.641, -13.029], [-3.779, 4.57, -13.202], [-6.529, 8.139, -13.235], [-2.397, 2.626, -13.147], [-4.101, 8.485, -13.262], [-1.272, 4.845, -13.146], [-2.632, 6.718, -13.006], [-7.949, 10.159, -13.164], [1.11, 5.073, -13.13], [-5.506, 10.414, -13.14], [3.585, 5.305, -13.138], [-5.183, 6.338, -12.01], [-2.457, 4.023, -10.956], [-6.79, 9.441, -11.002], [2.381, 4.366, -10.962], [-2.708, 8.621, -10.963], [-0.175, 5.923, -10.784], [-4.409, 11.253, -10.725], [-0.046, 1.646, -10.693], [-4.758, 4.854, -8.997], [-0.071, 6.887, -8.144], [0.038, 2.851, -8.205], [-4.717, 7.4, -8.11], [-4.598, 12.205, -8.162], [-2.39, 11.58, -6.545], [2.347, 2.256, -6.667], [-2.181, 2.266, -6.592], [-2.483, 6.94, -6.497], [-6.959, 9.278, -4.92], [2.32, 4.639, -4.92], [-2.32, 4.639, -4.92], [-2.32, 9.278, -4.92], [0.0, 9.278, -3.28], [-4.639, 9.278, -3.28], [4.639, 4.639, -3.28], [0.0, 4.639, -3.28], [-4.639, 6.959, -1.64], [-4.639, 11.598, -1.64], [0.0, 2.32, -1.64], [0.0, 6.959, -1.64], [-2.32, 2.32, 0.0], [-2.32, 6.959, 0.0], [-2.32, 11.598, 0.0], [2.32, 2.32, 0.0], [-2.32, 4.639, 1.64], [-2.32, 9.278, 1.64], [-6.959, 9.278, 1.64], [2.32, 4.639, 1.64], [4.639, 4.639, 3.28], [0.0, 4.639, 3.28], [0.0, 9.278, 3.28], [-4.639, 9.278, 3.28], [0.0, 2.32, 4.92], [0.0, 6.959, 4.92], [-4.639, 6.959, 4.92], [-4.639, 11.598, 4.92], [-2.277, 11.641, 6.594], [2.328, 2.426, 6.568], [2.37, 7.05, 6.592], [-2.302, 6.819, 6.563], [1.762, 4.735, 8.153], [-7.052, 9.368, 8.152], [-2.608, 9.189, 8.135], [-2.732, 4.62, 8.271], [-4.983, 9.45, 10.045], [-0.8, 4.742, 10.265], [2.972, 4.066, 10.513], [-1.385, 8.697, 10.555], [0.666, 2.033, 10.676], [-3.752, 12.0, 10.694], [-4.502, 6.674, 10.71], [1.472, 6.998, 11.489], [-4.812, 8.316, 12.778], [-0.992, 6.692, 12.656], [1.768, 2.961, 12.851], [-3.727, 10.482, 12.805], [-5.874, 6.05, 12.845], [-5.128, 12.523, 12.871], [-0.727, 2.674, 12.807], [0.405, 4.874, 12.793], [-7.242, 8.079, 12.868], [0.664, 0.717, 12.87], [0.173, 8.762, 12.917], [-6.167, 10.273, 12.889], [-3.416, 6.396, 12.931], [-2.066, 4.503, 12.914], [2.77, 5.21, 12.988], [-2.352, 8.561, 13.032], [-4.883, 9.767, 14.824], [-6.239, 11.701, 14.864], [0.384, 6.308, 14.764], [-5.967, 7.578, 14.824], [1.706, 4.349, 14.908], [-3.796, 11.958, 14.818], [-2.44, 10.068, 14.891], [-1.034, 8.164, 14.911], [4.144, 4.62, 14.88], [-7.322, 9.506, 14.852], [-4.604, 5.69, 14.879], [0.602, 2.16, 14.82], [-0.716, 4.111, 14.865], [-2.089, 6.015, 14.867], [-3.549, 7.868, 14.902], [-3.19, 3.822, 14.934], [2.792, 6.587, 14.915], [-4.81, 8.312, 16.951], [-5.891, 6.13, 16.936], [-2.338, 8.583, 16.957], [-6.158, 10.229, 16.931], [-7.259, 8.034, 16.914], [-3.723, 10.489, 16.919], [1.764, 2.869, 16.947], [0.675, 0.69, 16.924], [-5.06, 12.414, 16.929], [0.411, 4.8, 16.916], [-0.668, 2.609, 16.92], [2.86, 5.06, 16.953], [-0.947, 6.687, 16.914], [-2.043, 4.502, 16.952], [1.495, 6.962, 16.976], [-3.415, 6.404, 16.917], [0.13, 8.87, 16.954], [-5.962, 7.58, 18.98], [-2.42, 10.036, 18.954], [-3.507, 7.855, 18.991], [-7.313, 9.494, 18.962], [-3.764, 11.947, 18.972], [-4.863, 9.768, 18.976], [0.606, 2.132, 18.99], [4.154, 4.586, 18.963], [-6.215, 11.685, 18.976], [-0.748, 4.045, 18.964], [2.804, 6.511, 18.977], [1.696, 4.318, 18.983], [-2.122, 5.958, 18.946], [-3.215, 3.772, 18.991], [0.336, 6.225, 18.995], [-4.588, 5.67, 18.96], [-1.038, 8.13, 18.995], [-4.804, 8.308, 21.012], [-5.9, 6.124, 20.988], [-2.347, 8.585, 21.028], [-6.16, 10.233, 20.996], [-7.257, 8.05, 21.007], [-3.714, 10.504, 21.009], [1.775, 2.88, 21.012], [0.674, 0.698, 21.011], [-5.056, 12.424, 21.005], [0.41, 4.794, 21.034], [-0.659, 2.624, 21.026], [2.865, 5.062, 21.004], [-0.964, 6.695, 21.009], [-2.038, 4.507, 20.983], [1.503, 6.976, 21.013], [-3.436, 6.402, 20.991], [0.121, 8.86, 21.038]]}}, {"contact_face": "(0001)", "contact_strains_percent": [0.4, -3.4], "area_angstrom2": 107.6, "formula": "Cd35Co167Te41", "electron_barrier_eV": 0.86, "hole_barrier_eV": 0.38, "interface_energy_J_per_m2": 1.45, "rough_electron_barriers_at_the_semiconductors_upper_and_lower_faces_from_the_field_in_its_middle_eV": [1.21, 0.51], "depth_of_the_deepest_atom_whose_bonding_differs_from_the_bulks_angstrom": 3.5, "k_mesh": [4, 2, 1], "largest_force_eV_per_angstrom": 0.083, "relaxation_settled": true, "thickest_mixed_layer_angstrom": 0.0, "contact_atoms": 167, "contact_atoms_over_3.6_angstrom_from_the_semiconductors": 123, "structure_from_the_learned_potential": {"lattice_angstrom": [[4.639, 4.639, 0.0], [-13.917, 9.278, 0.0], [6.827, -1.696, 39.708]], "species": ["Co", "Co", "Co", "Co", "Co", "Co", "Co", "Co", "Co", "Co", "Co", "Co", "Co", "Co", "Co", "Co", "Co", "Co", "Co", "Co", "Co", "Co", "Co", "Co", "Co", "Co", "Co", "Co", "Co", "Co", "Co", "Co", "Co", "Co", "Co", "Co", "Co", "Co", "Co", "Co", "Co", "Te", "Te", "Te", "Te", "Te", "Te", "Cd", "Cd", "Cd", "Cd", "Cd", "Te", "Te", "Te", "Te", "Te", "Cd", "Cd", "Cd", "Cd", "Cd", "Te", "Te", "Te", "Te", "Te", "Cd", "Cd", "Cd", "Cd", "Cd", "Te", "Te", "Te", "Te", "Te", "Cd", "Cd", "Cd", "Cd", "Cd", "Te", "Te", "Te", "Te", "Te", "Cd", "Cd", "Cd", "Cd", "Cd", "Te", "Te", "Te", "Te", "Te", "Cd", "Cd", "Cd", "Cd", "Cd", "Te", "Te", "Te", "Te", "Te", "Cd", "Cd", "Cd", "Cd", "Cd", "Te", "Te", "Te", "Te", "Te", "Co", "Co", "Co", "Co", "Co", "Co", "Co", "Co", "Co", "Co", "Co", "Co", "Co", "Co", "Co", "Co", "Co", "Co", "Co", "Co", "Co", "Co", "Co", "Co", "Co", "Co", "Co", "Co", "Co", "Co", "Co", "Co", "Co", "Co", "Co", "Co", "Co", "Co", "Co", "Co", "Co", "Co", "Co", "Co", "Co", "Co", "Co", "Co", "Co", "Co", "Co", "Co", "Co", "Co", "Co", "Co", "Co", "Co", "Co", "Co", "Co", "Co", "Co", "Co", "Co", "Co", "Co", "Co", "Co", "Co", "Co", "Co", "Co", "Co", "Co", "Co", "Co", "Co", "Co", "Co", "Co", "Co", "Co", "Co", "Co", "Co", "Co", "Co", "Co", "Co", "Co", "Co", "Co", "Co", "Co", "Co", "Co", "Co", "Co", "Co", "Co", "Co", "Co", "Co", "Co", "Co", "Co", "Co", "Co", "Co", "Co", "Co", "Co", "Co", "Co", "Co", "Co", "Co", "Co", "Co", "Co", "Co", "Co", "Co", "Co", "Co"], "cartesian_positions_angstrom": [[-2.042, 2.423, -15.184], [1.487, 4.88, -15.166], [-10.854, 7.977, -15.144], [0.412, 2.666, -15.159], [0.192, 6.856, -15.153], [-11.081, 12.175, -15.155], [-9.741, 10.196, -15.147], [-5.78, 4.205, -15.136], [-2.245, 6.62, -15.136], [-3.565, 8.631, -15.123], [-8.427, 8.188, -15.124], [-0.912, 4.645, -15.147], [-6.003, 8.41, -15.114], [-7.316, 10.398, -15.125], [-3.357, 4.414, -15.133], [3.948, 5.092, -15.136], [-8.64, 12.398, -15.127], [-12.191, 9.966, -15.124], [-7.101, 6.191, -15.092], [-4.673, 6.415, -15.095], [-4.887, 10.621, -15.079], [-0.763, 1.883, -13.301], [-4.719, 7.828, -13.244], [-2.29, 8.003, -13.244], [-9.587, 7.4, -13.221], [-4.492, 3.575, -13.248], [0.33, 4.055, -13.251], [-10.885, 9.396, -13.242], [-7.364, 11.806, -13.227], [2.743, 4.42, -13.242], [-9.801, 11.608, -13.231], [-2.097, 3.786, -13.232], [-8.493, 9.616, -13.216], [-7.15, 7.584, -13.189], [-0.952, 6.027, -13.201], [1.651, 2.112, -13.194], [-3.398, 5.825, -13.18], [-6.041, 9.815, -13.152], [-5.802, 5.595, -13.149], [-3.617, 10.024, -13.132], [-13.337, 9.182, -13.121], [1.438, 6.297, -12.145], [2.906, 3.046, -11.239], [-2.024, 5.079, -11.163], [-2.266, 9.204, -11.136], [-7.307, 8.949, -11.135], [-11.759, 8.479, -11.136], [0.178, 1.586, -10.928], [-4.859, 10.722, -10.854], [-4.662, 6.573, -10.86], [-9.5, 9.403, -9.188], [-0.104, 4.826, -8.906], [-0.006, 2.197, -8.186], [-9.31, 6.836, -8.147], [-4.609, 7.344, -8.225], [0.032, 7.421, -8.246], [-9.268, 11.914, -8.15], [-7.028, 11.561, -6.509], [-2.303, 6.968, -6.618], [-6.837, 6.918, -6.597], [2.407, 2.302, -6.514], [-2.446, 2.313, -6.52], [-11.598, 9.278, -4.92], [-2.32, 9.278, -4.92], [-6.959, 9.278, -4.92], [2.32, 4.639, -4.92], [-2.32, 4.639, -4.92], [-4.639, 9.278, -3.28], [0.0, 4.639, -3.28], [-4.639, 4.639, -3.28], [-9.278, 9.278, -3.28], [0.0, 0.0, -3.28], [-9.278, 6.959, -1.64], [0.0, 6.959, -1.64], [-4.639, 6.959, -1.64], [-9.278, 11.598, -1.64], [0.0, 2.32, -1.64], [-2.32, 6.959, 0.0], [2.32, 2.32, 0.0], [-2.32, 2.32, 0.0], [-6.959, 6.959, 0.0], [-6.959, 11.598, 0.0], [-2.32, 9.278, 1.64], [2.32, 4.639, 1.64], [-2.32, 4.639, 1.64], [-6.959, 9.278, 1.64], [-11.598, 9.278, 1.64], [0.0, 4.639, 3.28], [-9.278, 9.278, 3.28], [0.0, 0.0, 3.28], [-4.639, 4.639, 3.28], [-4.639, 9.278, 3.28], [0.0, 6.959, 4.92], [-9.278, 11.598, 4.92], [0.0, 2.32, 4.92], [-4.639, 6.959, 4.92], [-9.278, 6.959, 4.92], [2.391, 2.387, 6.606], [-6.906, 7.033, 6.565], [-6.892, 11.675, 6.58], [-2.254, 2.358, 6.646], [-2.255, 6.964, 6.64], [-12.198, 9.316, 8.045], [-7.479, 9.349, 8.041], [1.628, 4.636, 8.091], [-2.774, 9.368, 8.081], [-2.915, 4.652, 8.157], [-6.177, 5.047, 10.496], [-6.528, 9.163, 10.557], [-1.738, 4.478, 10.597], [-11.416, 8.77, 10.568], [2.19, 3.842, 10.613], [-0.206, 1.72, 10.838], [-9.212, 11.346, 10.82], [-8.947, 7.051, 10.819], [-0.12, 7.082, 10.848], [-4.079, 7.449, 10.837], [-1.605, 6.441, 12.797], [-5.135, 4.047, 12.798], [1.055, 2.552, 12.829], [-2.932, 8.473, 12.816], [-8.007, 12.258, 12.815], [-7.787, 8.039, 12.815], [-10.239, 7.835, 12.826], [-5.379, 8.259, 12.828], [-10.467, 12.055, 12.846], [-1.411, 2.337, 12.893], [-0.069, 0.32, 12.88], [-9.129, 10.014, 12.876], [-4.269, 10.431, 12.899], [-0.286, 4.5, 12.935], [-4.037, 6.198, 12.91], [-6.475, 6.032, 12.922], [-6.704, 10.251, 12.939], [-11.564, 9.828, 12.957], [0.864, 6.688, 12.986], [-2.735, 4.268, 12.996], [2.135, 4.752, 13.018], [-1.663, 7.883, 14.765], [-6.524, 7.461, 14.782], [-12.711, 9.0, 14.796], [-5.208, 5.442, 14.794], [-6.743, 11.674, 14.787], [-7.853, 9.432, 14.787], [-7.625, 5.225, 14.79], [-0.104, 1.714, 14.82], [-11.598, 11.239, 14.808], [-10.281, 9.22, 14.795], [-9.169, 11.427, 14.795], [-4.095, 7.665, 14.797], [-8.953, 7.223, 14.793], [-5.431, 9.65, 14.796], [0.99, 3.918, 14.834], [-2.76, 5.69, 14.822], [3.435, 4.14, 14.826], [-0.342, 5.896, 14.834], [-1.431, 3.705, 14.844], [-3.89, 3.472, 14.852], [2.12, 6.147, 14.878], [-5.358, 8.256, 16.749], [-6.466, 6.05, 16.762], [-2.928, 8.472, 16.746], [-6.686, 10.249, 16.757], [-7.79, 8.034, 16.744], [-4.255, 10.465, 16.749], [-9.113, 10.028, 16.751], [-10.214, 7.817, 16.748], [-10.431, 12.014, 16.767], [-11.542, 9.808, 16.766], [-8.01, 12.236, 16.75], [2.157, 4.721, 16.8], [1.051, 2.515, 16.776], [-0.051, 0.314, 16.774], [-0.274, 4.51, 16.797], [-1.366, 2.304, 16.799], [-1.602, 6.497, 16.772], [-2.711, 4.281, 16.79], [0.824, 6.711, 16.797], [-4.037, 6.27, 16.763], [-5.149, 4.061, 16.766], [-6.52, 7.452, 18.704], [-7.625, 5.239, 18.704], [-4.089, 7.673, 18.709], [-7.846, 9.437, 18.699], [-8.949, 7.229, 18.702], [-5.415, 9.66, 18.702], [-10.275, 9.218, 18.704], [-6.741, 11.649, 18.701], [-11.598, 11.208, 18.718], [-12.705, 8.997, 18.711], [-9.169, 11.427, 18.709], [0.991, 3.917, 18.737], [-0.11, 1.709, 18.734], [3.424, 4.137, 18.726], [-1.44, 3.7, 18.739], [2.098, 6.128, 18.74], [-2.766, 5.686, 18.725], [-3.872, 3.477, 18.734], [-0.336, 5.908, 18.738], [-5.195, 5.464, 18.714], [-1.663, 7.894, 18.719], [-5.356, 8.259, 20.656], [-6.46, 6.05, 20.66], [-2.927, 8.481, 20.664], [-6.682, 10.243, 20.651], [-7.787, 8.034, 20.654], [-4.251, 10.468, 20.654], [-9.113, 10.023, 20.65], [-10.218, 7.813, 20.648], [-10.439, 12.012, 20.668], [-11.545, 9.804, 20.658], [-8.01, 12.234, 20.657], [2.152, 4.724, 20.684], [1.049, 2.516, 20.678], [-0.057, 0.304, 20.672], [-0.277, 4.503, 20.688], [-1.381, 2.295, 20.687], [-1.602, 6.492, 20.679], [-2.707, 4.284, 20.686], [0.828, 6.714, 20.688], [-4.032, 6.271, 20.669], [-5.135, 4.062, 20.674], [-6.514, 7.453, 22.611], [-7.619, 5.255, 22.607], [-4.091, 7.677, 22.612], [-7.845, 9.431, 22.592], [-8.95, 7.234, 22.606], [-5.409, 9.661, 22.61], [-10.284, 9.211, 22.605], [-6.75, 11.642, 22.59], [-11.6, 11.207, 22.613], [-12.705, 8.992, 22.612], [-9.176, 11.424, 22.607], [0.99, 3.918, 22.638], [-0.114, 1.7, 22.627], [3.414, 4.132, 22.623], [-1.44, 3.698, 22.642], [2.094, 6.125, 22.636], [-2.762, 5.687, 22.629], [-3.862, 3.478, 22.638], [-0.334, 5.9, 22.639], [-5.193, 5.462, 22.622], [-1.655, 7.895, 22.618]]}, "structure_relaxed_in_r2scan": {"lattice_angstrom": [[4.639, 4.639, 0.0], [-13.917, 9.278, 0.0], [6.884, -1.732, 40.39]], "species": ["Co", "Co", "Co", "Co", "Co", "Co", "Co", "Co", "Co", "Co", "Co", "Co", "Co", "Co", "Co", "Co", "Co", "Co", "Co", "Co", "Co", "Co", "Co", "Co", "Co", "Co", "Co", "Co", "Co", "Co", "Co", "Co", "Co", "Co", "Co", "Co", "Co", "Co", "Co", "Co", "Co", "Te", "Te", "Te", "Te", "Te", "Te", "Cd", "Cd", "Cd", "Cd", "Cd", "Te", "Te", "Te", "Te", "Te", "Cd", "Cd", "Cd", "Cd", "Cd", "Te", "Te", "Te", "Te", "Te", "Cd", "Cd", "Cd", "Cd", "Cd", "Te", "Te", "Te", "Te", "Te", "Cd", "Cd", "Cd", "Cd", "Cd", "Te", "Te", "Te", "Te", "Te", "Cd", "Cd", "Cd", "Cd", "Cd", "Te", "Te", "Te", "Te", "Te", "Cd", "Cd", "Cd", "Cd", "Cd", "Te", "Te", "Te", "Te", "Te", "Cd", "Cd", "Cd", "Cd", "Cd", "Te", "Te", "Te", "Te", "Te", "Co", "Co", "Co", "Co", "Co", "Co", "Co", "Co", "Co", "Co", "Co", "Co", "Co", "Co", "Co", "Co", "Co", "Co", "Co", "Co", "Co", "Co", "Co", "Co", "Co", "Co", "Co", "Co", "Co", "Co", "Co", "Co", "Co", "Co", "Co", "Co", "Co", "Co", "Co", "Co", "Co", "Co", "Co", "Co", "Co", "Co", "Co", "Co", "Co", "Co", "Co", "Co", "Co", "Co", "Co", "Co", "Co", "Co", "Co", "Co", "Co", "Co", "Co", "Co", "Co", "Co", "Co", "Co", "Co", "Co", "Co", "Co", "Co", "Co", "Co", "Co", "Co", "Co", "Co", "Co", "Co", "Co", "Co", "Co", "Co", "Co", "Co", "Co", "Co", "Co", "Co", "Co", "Co", "Co", "Co", "Co", "Co", "Co", "Co", "Co", "Co", "Co", "Co", "Co", "Co", "Co", "Co", "Co", "Co", "Co", "Co", "Co", "Co", "Co", "Co", "Co", "Co", "Co", "Co", "Co", "Co", "Co", "Co", "Co", "Co", "Co"], "cartesian_positions_angstrom": [[-2.126, 2.42, -15.373], [1.434, 4.902, -15.34], [-10.912, 7.978, -15.278], [0.338, 2.676, -15.312], [0.133, 6.848, -15.364], [-11.158, 12.164, -15.297], [-9.807, 10.186, -15.325], [-5.841, 4.205, -15.28], [-2.308, 6.635, -15.308], [-3.632, 8.634, -15.274], [-8.493, 8.179, -15.251], [-0.994, 4.641, -15.321], [-6.064, 8.412, -15.267], [-7.378, 10.392, -15.289], [-3.415, 4.439, -15.313], [3.892, 5.083, -15.336], [-8.71, 12.393, -15.304], [-12.26, 9.96, -15.298], [-7.155, 6.187, -15.247], [-4.73, 6.412, -15.278], [-4.944, 10.628, -15.238], [-0.839, 1.853, -13.404], [-4.784, 7.787, -13.348], [-2.35, 8.008, -13.35], [-9.674, 7.399, -13.224], [-4.516, 3.56, -13.398], [0.326, 4.098, -13.343], [-10.959, 9.421, -13.369], [-7.465, 11.792, -13.36], [2.703, 4.385, -13.367], [-9.879, 11.586, -13.364], [-2.114, 3.782, -13.37], [-8.54, 9.61, -13.321], [-7.217, 7.574, -13.305], [-0.965, 6.047, -13.355], [1.556, 2.091, -13.31], [-3.412, 5.82, -13.296], [-6.099, 9.8, -13.283], [-5.845, 5.573, -13.26], [-3.671, 10.014, -13.246], [-13.383, 9.146, -13.234], [1.429, 6.323, -12.076], [2.874, 3.0, -11.229], [-1.994, 5.099, -11.186], [-2.308, 9.161, -11.11], [-7.279, 8.897, -11.13], [-11.573, 8.353, -11.14], [0.246, 1.417, -10.964], [-4.866, 10.597, -10.804], [-4.685, 6.389, -10.846], [-9.43, 9.456, -9.158], [-0.038, 4.813, -8.909], [-0.022, 2.169, -8.238], [-9.29, 6.884, -8.123], [-4.591, 7.409, -8.27], [0.027, 7.41, -8.229], [-9.266, 11.973, -8.152], [-7.025, 11.567, -6.51], [-2.305, 6.96, -6.622], [-6.802, 6.919, -6.608], [2.398, 2.299, -6.535], [-2.453, 2.313, -6.515], [-11.598, 9.278, -4.92], [-2.32, 9.278, -4.92], [-6.959, 9.278, -4.92], [2.32, 4.639, -4.92], [-2.32, 4.639, -4.92], [-4.639, 9.278, -3.28], [0.0, 4.639, -3.28], [-4.639, 4.639, -3.28], [-9.278, 9.278, -3.28], [0.0, 0.0, -3.28], [-9.278, 6.959, -1.64], [0.0, 6.959, -1.64], [-4.639, 6.959, -1.64], [-9.278, 11.598, -1.64], [0.0, 2.32, -1.64], [-2.32, 6.959, 0.0], [2.32, 2.32, 0.0], [-2.32, 2.32, 0.0], [-6.959, 6.959, 0.0], [-6.959, 11.598, 0.0], [-2.32, 9.278, 1.64], [2.32, 4.639, 1.64], [-2.32, 4.639, 1.64], [-6.959, 9.278, 1.64], [-11.598, 9.278, 1.64], [0.0, 4.639, 3.28], [-9.278, 9.278, 3.28], [0.0, 0.0, 3.28], [-4.639, 4.639, 3.28], [-4.639, 9.278, 3.28], [0.0, 6.959, 4.92], [-9.278, 11.598, 4.92], [0.0, 2.32, 4.92], [-4.639, 6.959, 4.92], [-9.278, 6.959, 4.92], [2.393, 2.406, 6.597], [-6.91, 7.066, 6.542], [-6.886, 11.697, 6.563], [-2.263, 2.339, 6.622], [-2.266, 7.033, 6.624], [-12.227, 9.336, 8.026], [-7.541, 9.375, 8.005], [1.574, 4.655, 8.079], [-2.711, 9.416, 8.134], [-2.97, 4.669, 8.129], [-5.512, 5.02, 10.207], [-6.513, 9.053, 10.5], [-1.701, 4.326, 10.523], [-11.245, 8.756, 10.497], [2.396, 3.853, 10.552], [-0.065, 1.82, 10.676], [-9.129, 11.391, 10.693], [-8.91, 6.979, 10.714], [-0.074, 6.878, 10.751], [-4.026, 7.513, 10.72], [-1.603, 6.401, 12.838], [-5.127, 3.972, 12.797], [1.122, 2.547, 12.854], [-2.909, 8.425, 12.86], [-7.956, 12.245, 12.839], [-7.755, 7.994, 12.836], [-10.225, 7.792, 12.85], [-5.38, 8.212, 12.86], [-10.433, 12.024, 12.863], [-1.373, 2.315, 12.87], [-0.031, 0.302, 12.798], [-9.098, 9.978, 12.824], [-4.252, 10.38, 12.9], [-0.235, 4.49, 12.904], [-4.043, 6.158, 12.879], [-6.46, 5.966, 12.91], [-6.681, 10.219, 12.959], [-11.524, 9.809, 12.975], [0.908, 6.677, 12.999], [-2.7, 4.241, 13.027], [2.188, 4.738, 13.055], [-1.644, 7.846, 14.83], [-6.51, 7.403, 14.845], [-12.683, 8.968, 14.844], [-5.191, 5.404, 14.848], [-6.721, 11.626, 14.859], [-7.835, 9.385, 14.839], [-7.61, 5.186, 14.854], [-0.075, 1.68, 14.81], [-11.567, 11.203, 14.88], [-10.242, 9.182, 14.847], [-9.141, 11.381, 14.805], [-4.086, 7.618, 14.833], [-8.937, 7.176, 14.821], [-5.405, 9.607, 14.864], [1.02, 3.891, 14.903], [-2.748, 5.668, 14.894], [3.483, 4.112, 14.881], [-0.319, 5.873, 14.87], [-1.398, 3.67, 14.896], [-3.874, 3.446, 14.91], [2.145, 6.127, 14.954], [-5.352, 8.219, 16.943], [-6.462, 6.016, 16.944], [-2.927, 8.436, 16.94], [-6.679, 10.215, 16.936], [-7.785, 8.002, 16.933], [-4.248, 10.433, 16.929], [-9.106, 10.001, 16.922], [-10.21, 7.782, 16.936], [-10.427, 11.986, 16.943], [-11.536, 9.775, 16.942], [-8.007, 12.206, 16.929], [2.161, 4.688, 16.986], [1.05, 2.485, 16.956], [-0.048, 0.29, 16.942], [-0.271, 4.482, 16.974], [-1.363, 2.269, 16.979], [-1.601, 6.459, 16.957], [-2.704, 4.246, 16.983], [0.831, 6.675, 16.982], [-4.04, 6.228, 16.946], [-5.141, 4.026, 16.973], [-6.502, 7.42, 18.927], [-7.611, 5.208, 18.924], [-4.071, 7.641, 18.925], [-7.828, 9.404, 18.912], [-8.931, 7.197, 18.91], [-5.4, 9.63, 18.923], [-10.254, 9.187, 18.921], [-6.726, 11.618, 18.915], [-11.576, 11.181, 18.921], [-12.685, 8.964, 18.917], [-9.15, 11.395, 18.916], [1.01, 3.884, 18.953], [-0.088, 1.677, 18.951], [3.449, 4.11, 18.939], [-1.418, 3.67, 18.958], [2.119, 6.101, 18.956], [-2.748, 5.658, 18.944], [-3.852, 3.446, 18.959], [-0.317, 5.876, 18.96], [-5.179, 5.434, 18.942], [-1.644, 7.863, 18.949], [-5.359, 8.23, 21.003], [-6.468, 6.012, 21.013], [-2.931, 8.448, 21.028], [-6.69, 10.212, 21.016], [-7.796, 8.006, 21.004], [-4.26, 10.44, 21.014], [-9.115, 9.999, 20.991], [-10.225, 7.779, 20.988], [-10.448, 11.983, 21.008], [-11.559, 9.776, 20.994], [-8.015, 12.205, 21.005], [2.141, 4.695, 21.03], [1.043, 2.485, 21.034], [-0.064, 0.278, 21.026], [-0.283, 4.476, 21.049], [-1.39, 2.268, 21.042], [-1.607, 6.456, 21.042], [-2.712, 4.253, 21.043], [0.818, 6.681, 21.049], [-4.037, 6.24, 21.03], [-5.14, 4.032, 21.037], [-6.508, 7.422, 22.973], [-7.621, 5.22, 22.996], [-4.087, 7.647, 23.014], [-7.838, 9.411, 22.997], [-8.943, 7.201, 23.012], [-5.408, 9.631, 23.002], [-10.268, 9.183, 22.918], [-6.732, 11.617, 22.995], [-11.59, 11.175, 23.002], [-12.696, 8.963, 23.002], [-9.166, 11.395, 22.992], [0.999, 3.886, 23.026], [-0.107, 1.675, 23.016], [3.426, 4.107, 22.994], [-1.434, 3.665, 23.034], [2.103, 6.092, 23.024], [-2.763, 5.657, 23.024], [-3.856, 3.447, 23.033], [-0.33, 5.873, 23.044], [-5.188, 5.434, 23.017], [-1.649, 7.859, 23.014]]}}, {"contact_face": "(10-11)", "contact_strains_percent": [1.9, -6.1], "area_angstrom2": 86.1, "formula": "Cd28Co112Te32", "electron_barrier_eV": 0.95, "hole_barrier_eV": 0.29, "interface_energy_J_per_m2": 1.45, "rough_electron_barriers_at_the_semiconductors_upper_and_lower_faces_from_the_field_in_its_middle_eV": [1.41, 0.5], "k_mesh": [4, 4, 1], "largest_force_eV_per_angstrom": 0.095, "relaxation_settled": true, "thickest_mixed_layer_angstrom": 0.0, "contact_atoms": 112, "contact_atoms_over_3.6_angstrom_from_the_semiconductors": 80, "structure_from_the_learned_potential": {"lattice_angstrom": [[9.278, 0.0, 0.0], [0.0, 9.278, 0.0], [0.39, -0.005, 36.521]], "species": ["Co", "Co", "Co", "Co", "Co", "Co", "Co", "Co", "Co", "Co", "Co", "Co", "Co", "Co", "Co", "Co", "Co", "Co", "Co", "Co", "Co", "Co", "Co", "Co", "Co", "Co", "Co", "Co", "Co", "Co", "Co", "Co", "Te", "Te", "Te", "Te", "Cd", "Cd", "Cd", "Cd", "Te", "Te", "Te", "Te", "Cd", "Cd", "Cd", "Cd", "Te", "Te", "Te", "Te", "Cd", "Cd", "Cd", "Cd", "Te", "Te", "Te", "Te", "Cd", "Cd", "Cd", "Cd", "Te", "Te", "Te", "Te", "Cd", "Cd", "Cd", "Cd", "Te", "Te", "Te", "Te", "Cd", "Cd", "Cd", "Cd", "Te", "Te", "Te", "Te", "Cd", "Cd", "Cd", "Cd", "Te", "Te", "Te", "Te", "Co", "Co", "Co", "Co", "Co", "Co", "Co", "Co", "Co", "Co", "Co", "Co", "Co", "Co", "Co", "Co", "Co", "Co", "Co", "Co", "Co", "Co", "Co", "Co", "Co", "Co", "Co", "Co", "Co", "Co", "Co", "Co", "Co", "Co", "Co", "Co", "Co", "Co", "Co", "Co", "Co", "Co", "Co", "Co", "Co", "Co", "Co", "Co", "Co", "Co", "Co", "Co", "Co", "Co", "Co", "Co", "Co", "Co", "Co", "Co", "Co", "Co", "Co", "Co", "Co", "Co", "Co", "Co", "Co", "Co", "Co", "Co", "Co", "Co", "Co", "Co", "Co", "Co", "Co", "Co"], "cartesian_positions_angstrom": [[9.093, 6.384, -14.661], [9.093, 1.745, -14.661], [4.454, 7.544, -14.66], [4.454, 2.904, -14.66], [4.466, 0.575, -14.644], [4.467, 5.214, -14.644], [9.106, 4.074, -14.644], [9.106, 8.713, -14.644], [6.615, 8.717, -14.338], [1.977, 5.209, -14.337], [6.615, 4.078, -14.338], [1.977, 0.57, -14.337], [1.964, 2.899, -14.333], [1.964, 7.538, -14.333], [6.603, 6.388, -14.333], [6.603, 1.749, -14.333], [3.445, 1.733, -12.847], [3.445, 6.372, -12.847], [8.084, 7.556, -12.846], [8.084, 2.917, -12.846], [8.071, 0.567, -12.773], [8.072, 5.206, -12.773], [3.434, 4.083, -12.771], [3.434, 8.722, -12.77], [0.887, 6.325, -12.579], [0.887, 1.686, -12.578], [5.528, 7.601, -12.577], [5.528, 2.962, -12.577], [5.542, 0.59, -12.519], [5.542, 5.229, -12.519], [0.905, 8.697, -12.518], [0.905, 4.058, -12.518], [2.306, 2.787, -10.913], [6.947, 1.857, -10.912], [2.306, 7.426, -10.913], [6.947, 6.496, -10.912], [4.702, 9.107, -10.089], [4.702, 4.469, -10.088], [0.056, 0.164, -10.086], [0.055, 4.802, -10.086], [4.642, 6.839, -8.197], [4.642, 2.2, -8.198], [9.281, 7.076, -8.194], [9.28, 2.437, -8.194], [6.96, 2.315, -6.55], [6.96, 6.954, -6.55], [2.323, 2.322, -6.55], [2.323, 6.962, -6.55], [6.959, 4.639, -4.92], [6.959, 9.278, -4.92], [2.32, 4.639, -4.92], [2.32, 9.278, -4.92], [0.0, 0.0, -3.28], [0.0, 4.639, -3.28], [4.639, 0.0, -3.28], [4.639, 4.639, -3.28], [0.0, 2.32, -1.64], [0.0, 6.959, -1.64], [4.639, 2.32, -1.64], [4.639, 6.959, -1.64], [2.32, 6.959, 0.0], [2.32, 2.32, 0.0], [6.959, 6.959, 0.0], [6.959, 2.32, 0.0], [2.32, 9.278, 1.64], [2.32, 4.639, 1.64], [6.959, 9.278, 1.64], [6.959, 4.639, 1.64], [4.639, 4.639, 3.28], [4.639, 0.0, 3.28], [9.278, 4.639, 3.28], [9.278, 0.0, 3.28], [4.639, 6.959, 4.92], [4.639, 2.32, 4.92], [9.278, 6.959, 4.92], [9.278, 2.32, 4.92], [6.904, 2.454, 6.595], [6.903, 7.092, 6.596], [2.264, 2.186, 6.596], [2.264, 6.826, 6.595], [7.517, 0.133, 8.089], [2.875, 9.147, 8.092], [7.514, 4.77, 8.093], [2.875, 4.509, 8.091], [1.641, 4.854, 10.468], [1.639, 0.213, 10.466], [6.274, 4.43, 10.466], [6.29, 9.082, 10.471], [8.769, 2.714, 11.062], [8.769, 7.349, 11.062], [4.127, 1.926, 11.062], [4.13, 6.568, 11.062], [0.824, 4.017, 12.764], [0.824, 8.656, 12.764], [5.468, 5.266, 12.766], [5.466, 0.627, 12.766], [5.513, 2.982, 12.77], [0.879, 1.662, 12.771], [5.514, 7.621, 12.772], [0.88, 6.301, 12.772], [7.614, 4.067, 12.993], [2.977, 5.213, 12.993], [7.615, 8.706, 12.993], [2.976, 0.574, 12.994], [7.6, 1.724, 13.031], [7.601, 6.363, 13.033], [2.962, 2.918, 13.032], [2.962, 7.557, 13.032], [9.063, 0.561, 14.542], [9.063, 5.2, 14.543], [4.423, 4.084, 14.543], [4.423, 8.723, 14.544], [9.068, 2.882, 14.55], [4.43, 6.401, 14.552], [4.43, 1.762, 14.552], [9.068, 7.522, 14.551], [6.582, 0.568, 14.839], [1.942, 4.073, 14.838], [1.942, 8.712, 14.838], [6.582, 5.207, 14.839], [6.585, 2.895, 14.861], [1.946, 1.746, 14.861], [6.586, 7.534, 14.862], [1.947, 6.385, 14.862], [3.391, 7.552, 16.39], [8.03, 6.369, 16.39], [3.39, 0.592, 16.382], [8.029, 8.69, 16.382], [3.391, 2.913, 16.389], [8.03, 1.73, 16.389], [3.39, 5.23, 16.382], [8.029, 4.051, 16.382], [0.895, 7.54, 16.684], [5.534, 6.377, 16.684], [0.888, 0.583, 16.689], [5.527, 8.696, 16.689], [0.895, 2.901, 16.684], [5.534, 1.738, 16.684], [0.888, 5.222, 16.689], [5.527, 4.056, 16.689], [2.328, 8.703, 18.216], [6.967, 7.535, 18.216], [2.328, 1.746, 18.216], [6.967, 0.577, 18.216], [2.328, 4.064, 18.216], [6.967, 2.896, 18.216], [2.328, 6.384, 18.216], [6.968, 5.216, 18.216], [9.105, 8.699, 18.513], [4.466, 7.536, 18.514], [9.104, 1.742, 18.514], [4.466, 0.578, 18.513], [9.105, 4.06, 18.513], [4.465, 2.897, 18.514], [9.105, 6.381, 18.514], [4.466, 5.218, 18.513], [1.268, 0.584, 20.037], [5.907, 8.696, 20.037], [1.263, 2.901, 20.043], [5.902, 1.74, 20.042], [1.268, 5.223, 20.037], [5.907, 4.057, 20.038], [1.263, 7.54, 20.043], [5.902, 6.379, 20.042], [8.043, 0.584, 20.347], [3.404, 8.694, 20.347], [8.039, 2.905, 20.345], [3.4, 1.733, 20.345], [8.043, 5.223, 20.347], [3.404, 4.054, 20.347], [8.039, 7.544, 20.345], [3.401, 6.372, 20.345]]}, "structure_relaxed_in_r2scan": {"lattice_angstrom": [[9.278, 0.0, 0.0], [0.0, 9.278, 0.0], [0.411, -0.006, 37.536]], "species": ["Co", "Co", "Co", "Co", "Co", "Co", "Co", "Co", "Co", "Co", "Co", "Co", "Co", "Co", "Co", "Co", "Co", "Co", "Co", "Co", "Co", "Co", "Co", "Co", "Co", "Co", "Co", "Co", "Co", "Co", "Co", "Co", "Te", "Te", "Te", "Te", "Cd", "Cd", "Cd", "Cd", "Te", "Te", "Te", "Te", "Cd", "Cd", "Cd", "Cd", "Te", "Te", "Te", "Te", "Cd", "Cd", "Cd", "Cd", "Te", "Te", "Te", "Te", "Cd", "Cd", "Cd", "Cd", "Te", "Te", "Te", "Te", "Cd", "Cd", "Cd", "Cd", "Te", "Te", "Te", "Te", "Cd", "Cd", "Cd", "Cd", "Te", "Te", "Te", "Te", "Cd", "Cd", "Cd", "Cd", "Te", "Te", "Te", "Te", "Co", "Co", "Co", "Co", "Co", "Co", "Co", "Co", "Co", "Co", "Co", "Co", "Co", "Co", "Co", "Co", "Co", "Co", "Co", "Co", "Co", "Co", "Co", "Co", "Co", "Co", "Co", "Co", "Co", "Co", "Co", "Co", "Co", "Co", "Co", "Co", "Co", "Co", "Co", "Co", "Co", "Co", "Co", "Co", "Co", "Co", "Co", "Co", "Co", "Co", "Co", "Co", "Co", "Co", "Co", "Co", "Co", "Co", "Co", "Co", "Co", "Co", "Co", "Co", "Co", "Co", "Co", "Co", "Co", "Co", "Co", "Co", "Co", "Co", "Co", "Co", "Co", "Co", "Co", "Co"], "cartesian_positions_angstrom": [[9.06, 6.32, -14.865], [9.06, 1.68, -14.865], [4.421, 7.605, -14.865], [4.42, 2.966, -14.865], [4.399, 0.624, -14.982], [4.399, 5.263, -14.982], [9.038, 4.023, -14.982], [9.038, 8.662, -14.982], [6.615, 8.825, -14.686], [1.976, 5.1, -14.686], [6.615, 4.186, -14.686], [1.976, 0.461, -14.686], [1.918, 2.796, -14.754], [1.918, 7.435, -14.753], [6.557, 6.489, -14.752], [6.557, 1.85, -14.753], [3.354, 1.853, -13.062], [3.355, 6.492, -13.062], [7.994, 7.433, -13.062], [7.994, 2.794, -13.062], [7.971, 0.463, -12.902], [7.971, 5.102, -12.902], [3.332, 4.183, -12.902], [3.332, 8.822, -12.902], [0.951, 6.024, -12.742], [0.951, 1.385, -12.742], [5.59, 7.901, -12.742], [5.59, 3.262, -12.742], [5.46, 0.886, -12.757], [5.46, 5.525, -12.757], [0.821, 8.4, -12.757], [0.822, 3.761, -12.757], [2.312, 2.756, -10.932], [6.951, 1.891, -10.932], [2.312, 7.395, -10.931], [6.951, 6.53, -10.932], [4.642, 9.282, -10.127], [4.642, 4.643, -10.127], [0.001, 0.0, -10.128], [0.001, 4.639, -10.128], [4.634, 6.962, -8.207], [4.633, 2.323, -8.207], [9.273, 6.957, -8.207], [9.272, 2.318, -8.207], [6.954, 2.314, -6.544], [6.954, 6.953, -6.544], [2.314, 2.325, -6.544], [2.314, 6.964, -6.544], [6.959, 4.639, -4.92], [6.959, 9.278, -4.92], [2.32, 4.639, -4.92], [2.32, 9.278, -4.92], [0.0, 0.0, -3.28], [0.0, 4.639, -3.28], [4.639, 0.0, -3.28], [4.639, 4.639, -3.28], [0.0, 2.32, -1.64], [0.0, 6.959, -1.64], [4.639, 2.32, -1.64], [4.639, 6.959, -1.64], [2.32, 6.959, 0.0], [2.32, 2.32, 0.0], [6.959, 6.959, 0.0], [6.959, 2.32, 0.0], [2.32, 9.278, 1.64], [2.32, 4.639, 1.64], [6.959, 9.278, 1.64], [6.959, 4.639, 1.64], [4.639, 4.639, 3.28], [4.639, 0.0, 3.28], [9.278, 4.639, 3.28], [9.278, 0.0, 3.28], [4.639, 6.959, 4.92], [4.639, 2.32, 4.92], [9.278, 6.959, 4.92], [9.278, 2.32, 4.92], [6.9, 2.353, 6.608], [6.9, 6.992, 6.608], [2.261, 2.285, 6.608], [2.26, 6.924, 6.608], [7.567, 0.037, 8.094], [2.928, 9.24, 8.094], [7.566, 4.677, 8.094], [2.928, 4.601, 8.094], [1.813, 4.622, 10.566], [1.806, -0.015, 10.563], [6.446, 4.652, 10.564], [6.452, 9.293, 10.566], [8.977, 2.426, 10.915], [8.98, 7.062, 10.917], [4.338, 2.21, 10.916], [4.34, 6.853, 10.917], [0.907, 3.507, 12.941], [0.91, 8.147, 12.941], [5.55, 5.767, 12.942], [5.546, 1.128, 12.942], [5.534, 3.47, 12.903], [0.894, 1.165, 12.903], [5.536, 8.109, 12.905], [0.897, 5.804, 12.905], [7.817, 4.181, 13.005], [3.18, 5.093, 13.006], [7.819, 8.82, 13.006], [3.177, 0.453, 13.006], [7.794, 1.855, 13.107], [7.796, 6.494, 13.109], [3.155, 2.779, 13.108], [3.157, 7.418, 13.11], [9.053, 0.412, 14.866], [9.053, 5.052, 14.866], [4.413, 4.222, 14.867], [4.413, 8.86, 14.867], [9.132, 2.721, 14.91], [4.498, 6.553, 14.911], [4.493, 1.913, 14.91], [9.137, 7.359, 14.911], [6.618, 0.592, 15.03], [1.979, 4.041, 15.031], [1.98, 8.68, 15.035], [6.62, 5.231, 15.033], [6.688, 2.934, 14.999], [2.048, 1.699, 14.999], [6.692, 7.574, 15.002], [2.053, 6.337, 15.002], [3.343, 7.566, 16.78], [7.982, 6.346, 16.78], [3.382, 0.611, 16.815], [8.022, 8.662, 16.816], [3.341, 2.927, 16.779], [7.98, 1.706, 16.778], [3.383, 5.25, 16.816], [8.021, 4.022, 16.814], [0.944, 7.541, 17.028], [5.583, 6.371, 17.028], [0.924, 0.59, 16.995], [5.563, 8.683, 16.995], [0.942, 2.902, 17.025], [5.581, 1.732, 17.025], [0.924, 5.229, 16.995], [5.563, 4.043, 16.995], [2.307, 8.708, 18.717], [6.962, 7.531, 18.742], [2.322, 1.742, 18.741], [6.945, 0.565, 18.716], [2.306, 4.068, 18.717], [6.961, 2.892, 18.741], [2.322, 6.38, 18.742], [6.946, 5.204, 18.716], [9.151, 8.704, 18.967], [4.483, 7.532, 18.931], [9.121, 1.741, 18.93], [4.512, 0.569, 18.966], [9.151, 4.065, 18.966], [4.482, 2.893, 18.93], [9.122, 6.38, 18.931], [4.512, 5.208, 18.967], [1.255, 0.568, 20.679], [5.894, 8.705, 20.679], [1.233, 2.878, 20.642], [5.872, 1.756, 20.642], [1.255, 5.207, 20.679], [5.894, 4.065, 20.679], [1.234, 7.517, 20.643], [5.873, 6.395, 20.643], [8.071, 0.606, 20.861], [3.432, 8.667, 20.861], [8.103, 2.912, 20.914], [3.464, 1.722, 20.914], [8.071, 5.245, 20.861], [3.432, 4.028, 20.861], [8.104, 7.551, 20.915], [3.465, 6.361, 20.915]]}}], "notes_on_the_results": {"notes": ["in cells 1, 2 and 3 the two interfaces together are rich in the semiconductor's anions, as the search could choose among a face's endings and add atoms; a real contact with fewer to draw on could have another barrier", "at hole barriers under −0.04 eV the Fermi level is inside r²SCAN's own valence band, whose holes may hold the barrier up", "the search could add or remove atoms at the chemical potentials given, as if from a reservoir, and the interface energy includes what that gained; had the two crystals been their only source, with pure elements left over, the same cells would give 1.71 J/m², or less if those elements reacted in turn", "the calculated gap is 0.2 to 0.4 eV narrower than the measured one", "the learned potential has no spin; in r²SCAN the moments were started parallel, and some may have turned over; no other start was tried, though another order may lie lower, and the real crystal may be antiferromagnetic or nonmagnetic"]}, "run_times": ["structure search with the learned potential PET-MAD, 4 runs (165 to 243 atoms): 1,412 to 1,751 s each on 16 vCPUs (AMD EPYC, Intel Xeon).", "r²SCAN relaxation in our DFT code, 3 runs (172 to 243 atoms): 1,547 to 3,095 s each on 60 vCPUs (AMD EPYC, Intel Xeon).", "r²SCAN single point in our DFT code (178 atoms): 6,926 s on 60 vCPUs (AMD EPYC).", "r²SCAN single point in our DFT code, 2 runs (172 to 243 atoms): 679 to 1,077 s each on 60 vCPUs (Intel Xeon).", "r²SCAN relaxation of the bulk contact, strained and unstrained, in our DFT code, 3 runs (2 atoms): 119 to 455 s each on 4 vCPUs (Intel Xeon)."]}